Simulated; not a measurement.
{"formula": "Cs2LiPO4", "space_group": "Cmc2_1", "property": "band gap under pressure", "method": {"name": "r²SCAN, from cells of slightly less and more volume with the shape and atoms relaxed, at 0 K", "program": "dft", "known_error": "In our tests of r²SCAN on nine mostly stiff crystals without moments, the gap's dE/d ln V was on average 1.0 eV from the measured one and its dE/dP 7 meV per GPa, though a soft crystal's error per GPa can be many times that."}, "notes": ["The remaining notes are on the crystal's structure and ground state.", "The gap in r²SCAN is typically 20 to 30% too narrow, by our tests."], "values": {"gap_slope_with_pressure_meV_per_GPa": 241, "gap_slope_with_log_volume_eV": -7.64, "least_direct_gap_slope_with_log_volume_eV": -7.75, "hydrostatic_bulk_modulus_GPa": 31.7}, "structure": {"cell": {"a": 5.831, "b": 12.094, "c": 8.043}, "sites": [["Cs", "4a", 0, 0.0746, 0], ["Cs", "4a", 0, 0.3962, 0.1411], ["Li", "4a", 0, 0.209, 0.4114], ["P", "4a", 0, 0.2957, 0.697], ["O", "4a", 0, 0.1705, 0.6522], ["O", "4a", 0, 0.358, 0.5282], ["O", "8b", 0.2177, 0.3253, 0.7976]], "relaxed_in": "r²SCAN", "starting_structure": "a calculated one from the Open Quantum Materials Database"}, "ground_state": {"method": "r²SCAN", "program": "dft", "energy_above_hull_meV_per_atom": 0, "band_gap_eV": 5.38, "magnetic_order": "none"}, "notes_on_the_results": {"notes": ["With 2% less and more volume (steps of 0.02 in ln V), and the shape and atoms relaxed, the pressure changes by +0.69 and −0.58 GPa, which is a bulk modulus of 31.7 GPa. Each 1% of volume changes a by 0.19%, b by 0.49% and c by 0.33%.", "The r²SCAN gap changes by +154 meV when squeezed and by −152 meV when stretched, so dE/d ln V is −7.64 eV and dE/dP is 241.3 meV per GPa.", "The least direct gap changes by +156 meV when squeezed and by −154 meV when stretched, so its dE/d ln V is −7.75 eV and its dE/dP is 244.8 meV per GPa."]}, "run_times": {"this_property": ["r²SCAN relaxation in a fixed cell, 8 runs (16 atoms, 160 k-points): from 14 s (2 steps) to 25 s (4 steps) on 16 vCPUs (AMD EPYC), summing to 2.7 min.", "r²SCAN single point with band energies, 3 runs (16 atoms, 45 k-points, bands at 39 k-points): 22 to 23 s each on 4 vCPUs (AMD EPYC), summing to 67 s.", "Together these used 47 vCPU-minutes."]}}